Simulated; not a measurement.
{"formula": "CeTh2N4", "space_group": "Pbam", "property": "relaxed structure and formation energy", "method": {"name": "r²SCAN", "program": "our DFT code", "known_error": "On compounds other than oxides and halides in our tests, it missed measured formation enthalpies by 0.06 eV per atom and volumes by 1.6% on average. Its competing phases and elements may have used any of our builds. Put on one zero, their energies agreed within 0.13 meV per atom in nine of ten, but about one magnetic run in fifty ended in another state."}, "notes": ["A learned potential took the relaxation's first steps, and DFT finished it. No distortion of lower symmetry was looked for, except any that an order of spins or orbitals brings, so the crystal may be unstable against one.", "The values with spin–orbit coupling rest on a further run, with no atom moved. All the others leave it out. In our tests on ThN and ThTe, the coupling raised the formation energy by 0.01 eV per atom in our DFT code, but by 0.06 and 0.03 in VASP.", "The hull is built from a list of measured and predicted phases of these elements, in the same method. Most of those were relaxed by a learned potential and then loosely by DFT, which in a few left the potential's cell as it was.", "In our tests the cohesive energies of Th to Cm missed by up to 1 eV per atom.", "A label such as N1 counts that element's sites, in the structure's order.", "The formation energy is relative to fcc Ce, fcc Th and N₂ molecules.", "Our list of phases has no other structure of this formula, so none was compared.", "Thorium has no stable isotope, so this crystal is radioactive.", "The gap in r²SCAN is typically 20 to 30% too narrow, by our tests.", "With spin–orbit coupling a gap in r²SCAN is usually too narrow, so it needn't be nearer the real one than the gap without."], "values": {"formation_energy_eV_per_atom": -1.74, "energy_above_hull_meV_per_atom": 14, "cohesive_energy_eV_per_atom": 6.74, "band_gap_eV": 1.31, "gap_is_direct": false, "least_direct_gap_eV": 1.59, "density_g_per_cm3": 9.51, "volume_Å3_per_atom": 16.47, "magnetic_order": "none", "formation_energy_with_spin_orbit_eV_per_atom": -1.745, "band_gap_with_spin_orbit_eV": 1.18, "least_direct_gap_with_spin_orbit_eV": 1.32, "dimensions_of_bonding": 3, "is_polar": false, "nearest_neighbours_Å": {"Th–N": 2.33, "Ce–N": 2.4}, "neighbours": {"Ce": "6 N at 2.40 Å, 2 Ce at 3.62 Å and 8 Th (4 at 3.73 and 4 at 3.92 Å) [CeN₆ octahedron, angles 80 to 100°]", "Th": "6 N at 2.33 to 2.62 Å, 5 Th (2 at 3.45, 2 at 3.62 and 1 at 3.65 Å) and 4 Ce (2 at 3.73 and 2 at 3.92 Å) [ThN₆ trigonal prism; 1 more N at 3.39 Å]", "N1": "1 Ce at 2.40 Å and 4 Th (2 at 2.48 and 2 at 2.62 Å)", "N2": "2 Th at 2.33 and 2.41 Å and 2 Ce at 2.40 Å"}, "lowest_mixture_of_other_formulas": [{"formula": "Th3N4", "space_group": "R-3m", "share_of_atoms": 0.667, "formation_energy_eV_per_atom": -1.84, "structure_is_from": "the Materials Project"}, {"formula": "Ce3N4", "space_group": "R-3m", "share_of_atoms": 0.333, "formation_energy_eV_per_atom": -1.582, "structure_is_by_analogy": true}], "energy_above_that_mixture_meV_per_atom": 14}, "structure": {"cell": {"a": 6.051, "b": 10.517, "c": 3.622}, "sites": [["Ce", "2a", 0, 0, 0], ["Th", "4h", 0.0515, 0.3291, 0.5], ["N", "4g", 0.1751, 0.7956, 0], ["N", "4h", 0.2447, 0.529, 0.5]], "relaxed_in": "r²SCAN", "before_relaxation": {"source": "a calculated one from the Alexandria database", "space_group": "Pbam", "cell": {"a": 6.059, "b": 10.54, "c": 3.631}, "sites": [["Ce", "2a", 0, 0, 0], ["Th", "4h", 0.051, 0.3292, 0.5], ["N", "4g", 0.1764, 0.7955, 0], ["N", "4h", 0.2446, 0.5284, 0.5]]}}, "notes_on_the_results": {"notes": ["Through its 6 N, Ce shares edges with 2 Ce and 4 Th, and corners with 8 Th. Through its 6 N, Th shares edges with 2 Ce and 5 Th, and corners with 4 Ce and 4 Th (Th–N–Th 158°).", "The relaxed crystal is itself among the listed phases, one from Alexandria.", "No moments survive from a start with parallel spins.", "The band gap is indirect, from a point near k = (0.01, 0.39, 0.5) to Γ. The least direct gap lies at a point near k = (0.06, 0.28, 0.5). Here k is in the reciprocal axes of the conventional cell."]}, "run_times": {"relaxation_and_ground_state": ["The learned potential PET-MAD, first guess at the structure, which DFT may not use (14 atoms): 13 s on 4 vCPUs (AMD EPYC).", "Our DFT code, r²SCAN single point, 3 runs (14 atoms): from 10 s (24 k-points) to 33 s (162 k-points) on 4 vCPUs (Intel Xeon), summing to 67 s.", "Our DFT code, r²SCAN relaxation (14 atoms, 48 k-points, 7 steps): 22 s on 4 vCPUs (Intel Xeon).", "Our DFT code, r²SCAN single point with band energies (14 atoms, 48 k-points, bands at 85 k-points): 8 s on 16 vCPUs (Intel Xeon).", "Our DFT code, r²SCAN single point with band energies, 2 runs (14 atoms, 48 k-points): 17 s (bands at 24 k-points) and 20 s (bands at 17 k-points) on 4 vCPUs (Intel Xeon).", "Our DFT code, r²SCAN+SOC single point with band energies, 2 runs (14 atoms, 24 k-points): 6 s (bands at 16 k-points) and 34 s (with a search for the band edges over many further k-points) on 16 vCPUs.", "Together these used 22 vCPU-minutes."]}}